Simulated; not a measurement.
{"formula": "MgTiIrIn", "space_group": "F-43m", "property": "elastic stiffness", "method": {"name": "r²SCAN, from the stresses under strains of about 1% with the atoms relaxed, at 0 K", "program": "dft", "known_error": "In our tests of r²SCAN on semiconductors and insulators without moments, the bulk modulus was typically 6% from the measured one (167 crystals), and the shear modulus 4%, mostly too high (57)."}, "notes": ["The constants are the independent ones, in Voigt's notation.", "The first three moduli are a polycrystal's, as Hill's means of Reuss's and Voigt's bounds, and they give the sound speeds and the Debye temperature. The hydrostatic bulk modulus is a single crystal's, in the limit of zero pressure. The minimum conductivity is Cahill's estimate of what vibrations alone would carry in the same solid fully disordered, at high temperature, and isn't the crystal's.", "An elastically stable crystal can still have unstable vibrations.", "The values leave out spin–orbit coupling.", "The remaining notes are on the crystal's structure and ground state.", "In an intermetallic compound, boride, carbide or silicide of a transition metal, the gap in r²SCAN can be too wide as well as too narrow."], "caution": "Some of these results are doubtful; see the notes after them.", "values": {"bulk_modulus_GPa": 147, "shear_modulus_GPa": 45.0, "young_modulus_GPa": 122, "poisson_ratio": 0.36, "elastically_stable": true, "elastic_constants_GPa": {"C11": 172, "C12": 134, "C44": 78.9}, "density_g_per_cm3": 9.5, "hydrostatic_bulk_modulus_GPa": 147, "bulk_modulus_bounds_GPa": [147, 147], "shear_modulus_bounds_GPa": [35.0, 55.0], "universal_anisotropy_index": 2.9, "bulk_over_shear_modulus": 3.26, "young_moduli_along_x_y_z_GPa": [54.8, 54.8, 54.8], "linear_compressibilities_along_x_y_z_per_TPa": [2.28, 2.28, 2.28], "longitudinal_sound_speed_km_per_s": 4.66, "transverse_sound_speed_km_per_s": 2.18, "mean_sound_speed_km_per_s": 2.45, "debye_temperature_K": 286, "minimum_lattice_thermal_conductivity_W_per_m_K": 0.77}, "structure": {"cell": {"a": 6.423}, "sites": [["Mg", "4a", 0, 0, 0], ["Ti", "4c", 0.25, 0.25, 0.25], ["Ir", "4b", 0.5, 0.5, 0.5], ["In", "4d", 0.75, 0.75, 0.75]], "relaxed_in": "r²SCAN", "starting_structure": "a calculated one from the Open Quantum Materials Database"}, "ground_state": {"method": "r²SCAN", "program": "dft", "energy_above_hull_meV_per_atom": 65, "magnetic_order": "none"}, "notes_on_the_results": {"notes": ["The crystal is so anisotropic that its polycrystal's shear modulus, and what follows from that, is only a rough guide."]}, "run_times": {"this_property": ["r²SCAN relaxation in a fixed cell for the elastic constants, 3 runs (4 atoms, 9×9×9 k-mesh): from 8 s (1 step) to 36 s (4 steps) on 4 vCPUs (Intel Xeon), summing to 79 s."]}}